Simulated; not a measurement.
{"material": "amorphous Al₀.₆Sc₀.₄O₀.₉₁N₀.₃₉ on monolayer WSe₂", "family": "amorphous insulators on monolayer channels", "design": {"channel": "WSe2", "host": "Al", "guest": "Sc", "share": 0.4, "nitrogen": 0.3}, "what": "one periodic stack of amorphous Al₀.₆Sc₀.₄O₀.₉₁N₀.₃₉ and monolayer WSe₂, with two interfaces", "formula": "Al36Sc24W12H8N24O58Se24", "method": "A stack is periodic, with one perfect trigonal prismatic sheet of 12 formula units between the two faces of a film of the insulator. The film was melted and quenched alone by the learned potential PET-MAD, with every mass set to 25 u, and four hydrogens on each face, which extra anions balance (two H₂O in an oxide). Restraints kept it within 21 Å, the anions apart, and each hydrogen on an anion near its face. That potential, with D3's dispersion, laid the sheet on the film and set the stack's height. Then r²SCAN+rVV10 relaxed its atoms for up to about eight steps at Γ, and r²SCAN at one other k-point lined up the sheet and the film's middle by the potentials at their atoms. The insulator's edges are medians over 6 cells of the glass alone, which PET-MAD quenched and r²SCAN relaxed. They are from PBE0 with 1/ε∞ of exact exchange, in one snapshot of PET-MAD's zero-point and 300 K vibrations. The sheet is cut from the 2H crystal, as r²SCAN+rVV10 relaxes that. Its edges are the free sheet's in HSE06, each moved as spin–orbit coupling moves r²SCAN's. The code is our DFT code, but for the crystal, the spin–orbit shifts and the glass's ε∞, which are VASP's.", "check_against_measurements": {"summary": "This method failed its check, against 20 barriers for holes by photoemission on MoS₂ and WS₂ of one or more layers. A change of insulator was 1.31 eV off (root mean square), where 0.5 was allowed and predicting no change gives 1.28. The values were 1.0 eV off, and the worst, one each of TiO₂ and ZnO, 2.5 eV. Three changes of channel on silica were 0.95 eV off, against 0.57. Six conduction edges by internal photoemission were from 0.4 eV too low to 1.4 eV too high. These figures are from before hydrogen was tethered to the anions in the melt. The channel's gap, which the barrier for electrons subtracts, is unchecked, as are the density, the permittivity and the bonds.", "properties": {}}, "caveats": ["The barriers rest on the dipoles of the film's faces, which the potential and the assumed amount of hydrogen set, and the standard errors leave that out. The potential feels no long-range field, and nothing keeps a film unpolarised. So a stack's barriers are for the film's middle, between faces whose own can differ by 2 eV. An insulator that is grown on a sheet may meet it quite differently, and its screening of the sheet's gap isn't included.", "A stack has a gap if r²SCAN gives it over 0.3 eV at its one k-point. The others are averaged in, and the mean is unsound if they are the majority.", "By our own rule, a cell is partly crystallised if its cations' strongest Bragg peak is over half a perfect crystal's. Glassy ones have 0.15 to 0.4 of it, and some lie between.", "The hybrid's gaps of these glasses can miss those of real films by about 2 eV either way. Silica's is 9.9 eV against a measured 8.9 (Afanas'ev and Stesmans, 2000).", "The quick quench leaves defects in some films, such as molecules of water, or silicon with under four anions."], "this_stack": {"electron_barrier_ev": 1.933, "hole_barrier_ev": 1.144, "r2scan_gap_at_one_k_point_ev": 1.804}, "mean_of_all_stacks": {"electron_barrier_ev": 1.585, "hole_barrier_ev": 1.494, "percent_with_a_gap": 100.0}, "partly_crystallised": false, "strongest_bragg_peak_of_the_cations": 0.224, "closest_pair_across_without_hydrogen": {"atoms": "Se–N", "angstrom": 3.02}, "hydrogens_on_no_anion": 0, "oxygens_with_two_or_more_hydrogens": 0, "quench_ps": 14.1, "structure_from_learned_potential": {"lattice_angstrom": [[11.424, 0.0, 0.0], [-5.712, 9.894, 0.0], [0.0, 0.0, 26.3]], "sites_fractional": [["W", 0.1542, 0.6594, 0.0579], ["Se", 0.8207, 0.327, 0.9942], ["Se", 0.822, 0.3263, 0.121], ["W", 0.3217, 0.9936, 0.0577], ["Se", 0.9872, 0.6585, 0.995], ["Se", 0.9879, 0.6599, 0.1213], ["W", 0.1514, 0.1567, 0.0556], ["Se", 0.8214, 0.8262, 0.9941], ["Se", 0.8209, 0.8267, 0.1208], ["W", 0.3204, 0.495, 0.0561], ["Se", 0.9861, 0.1595, 0.9931], ["Se", 0.9885, 0.16, 0.12], ["W", 0.4887, 0.8266, 0.0582], ["Se", 0.1533, 0.4946, 0.9933], ["Se", 0.1545, 0.4925, 0.1206], ["W", 0.4894, 0.3261, 0.0561], ["Se", 0.1545, 0.9903, 0.9936], ["Se", 0.1543, 0.9938, 0.1203], ["W", 0.6544, 0.6599, 0.0575], ["Se", 0.321, 0.3263, 0.993], ["Se", 0.3183, 0.3244, 0.116], ["W", 0.8213, 0.9933, 0.0573], ["Se", 0.489, 0.6616, 0.9938], ["Se", 0.4866, 0.658, 0.1207], ["W", 0.6546, 0.1602, 0.0576], ["Se", 0.3226, 0.8264, 0.9957], ["Se", 0.3212, 0.8269, 0.1213], ["W", 0.8206, 0.4928, 0.0581], ["Se", 0.4882, 0.1585, 0.9936], ["Se", 0.4879, 0.1609, 0.1206], ["W", 0.9875, 0.8259, 0.0576], ["Se", 0.6562, 0.4944, 0.9938], ["Se", 0.6526, 0.4922, 0.1207], ["W", 0.9879, 0.3267, 0.057], ["Se", 0.6542, 0.9931, 0.9944], ["Se", 0.6556, 0.9941, 0.121], ["N", 0.4046, 0.1623, 0.3902], ["Sc", 0.0044, 0.8009, 0.4691], ["O", 0.991, 0.8115, 0.5711], ["Sc", 0.1134, 0.6575, 0.7224], ["O", 0.3331, 0.7634, 0.3862], ["O", 0.3712, 0.0897, 0.5219], ["O", 0.3364, 0.2373, 0.8128], ["Al", 0.3815, 0.7998, 0.3159], ["Sc", 0.1028, 0.2767, 0.5737], ["N", 0.5714, 0.635, 0.5234], ["Al", 0.3123, 0.5977, 0.3966], ["N", 0.5076, 0.9929, 0.4539], ["O", 0.8043, 0.4647, 0.3625], ["Al", 0.4653, 0.2107, 0.796], ["N", 0.8106, 0.0737, 0.8405], ["O", 0.5332, 0.3862, 0.5734], ["Sc", 0.9222, 0.026, 0.4728], ["Al", 0.4683, 0.9644, 0.7391], ["Al", 0.0379, 0.4779, 0.4236], ["O", 0.8887, 0.5339, 0.7237], ["Al", 0.2385, 0.1678, 0.6581], ["O", 0.6074, 0.1756, 0.5601], ["O", 0.1328, 0.9892, 0.6429], ["O", 0.5869, 0.4798, 0.4141], ["N", 0.1637, 0.7428, 0.89], ["O", 0.2445, 0.2696, 0.4117], ["N", 0.0054, 0.3211, 0.3871], ["Sc", 0.6317, 0.6538, 0.4506], ["N", 0.6224, 0.9409, 0.5778], ["Sc", 0.285, 0.9439, 0.6591], ["Al", 0.5416, 0.4909, 0.7367], ["Sc", 0.7728, 0.6893, 0.5525], ["O", 0.8038, 0.0418, 0.2838], ["O", 0.3853, 0.1588, 0.6564], ["O", 0.1837, 0.7947, 0.4537], ["Al", 0.8588, 0.6393, 0.3435], ["Al", 0.4415, 0.4562, 0.537], ["O", 0.428, 0.3902, 0.3319], ["O", 0.4146, 0.3313, 0.4902], ["Sc", 0.7757, 0.3875, 0.7746], ["O", 0.8072, 0.6334, 0.4835], ["N", 0.2844, 0.4549, 0.5559], ["N", 0.8858, 0.3006, 0.5709], ["O", 0.0078, 0.9582, 0.2502], ["O", 0.6034, 0.2077, 0.8247], ["Sc", 0.9309, 0.4905, 0.5543], ["O", 0.9644, 0.9837, 0.351], ["Al", 0.6854, 0.1144, 0.815], ["Sc", 0.5312, 0.8789, 0.6488], ["Al", 0.3902, 0.0603, 0.3327], ["Sc", 0.0502, 0.633, 0.8305], ["O", 0.8805, 0.021, 0.7505], ["O", 0.5665, 0.342, 0.7476], ["O", 0.4265, 0.684, 0.6173], ["N", 0.5668, 0.0572, 0.6806], ["Al", 0.1315, 0.3204, 0.4362], ["O", 0.6314, 0.8134, 0.701], ["Al", 0.5178, 0.2581, 0.5273], ["O", 0.1496, 0.5672, 0.7822], ["Sc", 0.8399, 0.3098, 0.3461], ["Al", 0.5364, 0.1555, 0.4271], ["O", 0.2086, 0.9142, 0.3497], ["Al", 0.2467, 0.2678, 0.7667], ["Al", 0.8736, 0.6776, 0.743], ["O", 0.7881, 0.0887, 0.4649], ["O", 0.8755, 0.9283, 0.537], ["O", 0.2018, 0.5393, 0.6844], ["Al", 0.6368, 0.9521, 0.3084], ["Al", 0.1407, 0.7657, 0.3883], ["Al", 0.9503, 0.7156, 0.6314], ["O", 0.8153, 0.2332, 0.7701], ["O", 0.2264, 0.3057, 0.6392], ["O", 0.2273, 0.7335, 0.2824], ["N", 0.5739, 0.5313, 0.6678], ["O", 0.8605, 0.4977, 0.8318], ["N", 0.8175, 0.5629, 0.5976], ["O", 0.7979, 0.8396, 0.4375], ["O", 0.9665, 0.7311, 0.3973], ["N", 0.9357, 0.0524, 0.6263], ["O", 0.3046, 0.1111, 0.288], ["Al", 0.6958, 0.7155, 0.6692], ["O", 0.1291, 0.5867, 0.5554], ["Al", 0.5275, 0.1998, 0.6944], ["Sc", 0.2422, 0.1492, 0.4947], ["N", 0.8773, 0.7719, 0.685], ["Al", 0.9281, 0.1723, 0.7867], ["N", 0.9738, 0.6851, 0.2902], ["Al", 0.0671, 0.5947, 0.3012], ["O", 0.0057, 0.4201, 0.2927], ["O", 0.1064, 0.7268, 0.6503], ["N", 0.3878, 0.3696, 0.2303], ["Sc", 0.7177, 0.1935, 0.6203], ["O", 0.6898, 0.931, 0.3713], ["Al", 0.1142, 0.3691, 0.3258], ["Al", 0.2067, 0.4707, 0.7483], ["N", 0.0882, 0.9981, 0.4513], ["O", 0.4162, 0.0826, 0.7499], ["O", 0.0834, 0.5949, 0.3717], ["O", 0.7352, 0.699, 0.3429], ["N", 0.6998, 0.6455, 0.7713], ["O", 0.9167, 0.4482, 0.4717], ["N", 0.357, 0.446, 0.74], ["Al", 0.6609, 0.0234, 0.4187], ["O", 0.7096, 0.7749, 0.607], ["O", 0.1704, 0.1377, 0.7209], ["N", 0.1284, 0.229, 0.2993], ["Sc", 0.7709, 0.2301, 0.5042], ["O", 0.3558, 0.8762, 0.6062], ["Sc", 0.7512, 0.4654, 0.439], ["Al", 0.785, 0.9497, 0.5889], ["Sc", 0.5174, 0.5983, 0.3353], ["Al", 0.0278, 0.9809, 0.5865], ["O", 0.3222, 0.826, 0.712], ["N", 0.2006, 0.5063, 0.4498], ["Sc", 0.1277, 0.8638, 0.2758], ["O", 0.6833, 0.1746, 0.3872], ["O", 0.1592, 0.1323, 0.5615], ["Al", 0.3579, 0.8268, 0.4531], ["Al", 0.3005, 0.2636, 0.2912], ["O", 0.482, 0.6406, 0.4037], ["Al", 0.427, 0.334, 0.3988], ["Al", 0.5168, 0.7472, 0.5542], ["N", 0.6356, 0.2907, 0.4734], ["Sc", 0.9791, 0.9899, 0.6928], ["Al", 0.2533, 0.571, 0.5158], ["Al", 0.6496, 0.4505, 0.6267], ["Sc", 0.7018, 0.8721, 0.7705], ["O", 0.5738, 0.9525, 0.785], ["Al", 0.9697, 0.0668, 0.2915], ["O", 0.2764, 0.5183, 0.3369], ["Al", 0.8027, 0.8638, 0.3719], ["Sc", 0.3627, 0.4936, 0.6549], ["N", 0.491, 0.9838, 0.3128], ["O", 0.5153, 0.7633, 0.3003], ["Sc", 0.2372, 0.6682, 0.6173], ["O", 0.0679, 0.2243, 0.4915], ["O", 0.1024, 0.2972, 0.7768], ["N", 0.3865, 0.7541, 0.5119], ["O", 0.0396, 0.7486, 0.7724], ["Sc", 0.1607, 0.0684, 0.3821], ["Sc", 0.4667, 0.9759, 0.5402], ["O", 0.6638, 0.3184, 0.6556], ["H", 0.3835, 0.4565, 0.2281], ["H", 0.3436, 0.3207, 0.1968], ["H", 0.4868, 0.3959, 0.227], ["H", 0.9305, 0.8897, 0.2319], ["H", 0.1591, 0.8203, 0.9068], ["H", 0.6942, 0.6178, 0.8087], ["H", 0.2584, 0.7589, 0.8963], ["H", 0.8282, 0.0565, 0.8767]]}, "structure_after_r2scan": {"lattice_angstrom": [[11.424, 0.0, 0.0], [-5.712, 9.894, 0.0], [0.0, 0.0, 26.3]], "sites_fractional": [["W", 0.0932, 0.5231, 0.0486], ["Se", 0.7587, 0.1896, 0.9847], ["Se", 0.7588, 0.1894, 0.112], ["W", 0.2584, 0.8549, 0.0486], ["Se", 0.9261, 0.5228, 0.9849], ["Se", 0.9258, 0.5221, 0.112], ["W", 0.0908, 0.0216, 0.0486], ["Se", 0.7593, 0.6894, 0.985], ["Se", 0.7586, 0.6892, 0.112], ["W", 0.2584, 0.356, 0.0481], ["Se", 0.925, 0.0224, 0.9849], ["Se", 0.9249, 0.023, 0.1121], ["W", 0.4252, 0.6899, 0.0488], ["Se", 0.0919, 0.3561, 0.9847], ["Se", 0.0921, 0.3557, 0.112], ["W", 0.4256, 0.1893, 0.0481], ["Se", 0.0917, 0.8554, 0.9855], ["Se", 0.092, 0.8555, 0.1124], ["W", 0.5925, 0.5226, 0.0482], ["Se", 0.258, 0.1886, 0.9847], ["Se", 0.2579, 0.1883, 0.1109], ["W", 0.7589, 0.8562, 0.0486], ["Se", 0.4254, 0.5233, 0.9849], ["Se", 0.4258, 0.5236, 0.1113], ["W", 0.5924, 0.0231, 0.0484], ["Se", 0.2594, 0.6895, 0.985], ["Se", 0.2587, 0.6894, 0.1126], ["W", 0.759, 0.3558, 0.0483], ["Se", 0.4247, 0.0218, 0.9848], ["Se", 0.4255, 0.0227, 0.1119], ["W", 0.9255, 0.6889, 0.0487], ["Se", 0.5925, 0.356, 0.9846], ["Se", 0.5923, 0.3559, 0.1117], ["W", 0.925, 0.1893, 0.0484], ["Se", 0.5921, 0.8559, 0.985], ["Se", 0.5925, 0.8568, 0.1121], ["N", 0.4201, 0.1951, 0.3908], ["Sc", 0.0097, 0.8336, 0.469], ["O", 0.0061, 0.8453, 0.5751], ["Sc", 0.1288, 0.6898, 0.7251], ["O", 0.3458, 0.7956, 0.3891], ["O", 0.3864, 0.1231, 0.5248], ["O", 0.3544, 0.2728, 0.8174], ["Al", 0.3947, 0.8321, 0.3185], ["Sc", 0.1199, 0.3085, 0.5767], ["N", 0.5857, 0.6701, 0.5261], ["Al", 0.3285, 0.6316, 0.3995], ["N", 0.5199, 0.0251, 0.4564], ["O", 0.8171, 0.4931, 0.3634], ["Al", 0.4845, 0.2473, 0.8007], ["N", 0.8285, 0.1072, 0.8426], ["O", 0.5497, 0.4211, 0.5772], ["Sc", 0.9378, 0.0613, 0.4756], ["Al", 0.4845, 0.998, 0.743], ["Al", 0.0519, 0.5089, 0.4258], ["O", 0.9054, 0.5675, 0.7284], ["Al", 0.2579, 0.2031, 0.664], ["O", 0.6214, 0.21, 0.5625], ["O", 0.1509, 0.0268, 0.6462], ["O", 0.5979, 0.5092, 0.4143], ["N", 0.1991, 0.821, 0.8849], ["O", 0.2631, 0.3059, 0.4126], ["N", 0.0214, 0.3528, 0.3893], ["Sc", 0.6458, 0.6841, 0.453], ["N", 0.6383, 0.976, 0.5809], ["Sc", 0.3014, 0.9778, 0.6625], ["Al", 0.5594, 0.5266, 0.7407], ["Sc", 0.7871, 0.7229, 0.5559], ["O", 0.8174, 0.0766, 0.2867], ["O", 0.4032, 0.1927, 0.6615], ["O", 0.1933, 0.8259, 0.4563], ["Al", 0.8694, 0.668, 0.3447], ["Al", 0.4566, 0.4902, 0.541], ["O", 0.4413, 0.4204, 0.3284], ["O", 0.4286, 0.3646, 0.4952], ["Sc", 0.7933, 0.4251, 0.781], ["O", 0.817, 0.6614, 0.4863], ["N", 0.3, 0.4907, 0.5604], ["N", 0.8985, 0.3334, 0.5726], ["O", 0.023, 0.9917, 0.2514], ["O", 0.6228, 0.2449, 0.8302], ["Sc", 0.9434, 0.5239, 0.5553], ["O", 0.9782, 0.0136, 0.3517], ["Al", 0.7026, 0.1497, 0.819], ["Sc", 0.5494, 0.9126, 0.6526], ["Al", 0.403, 0.0902, 0.3342], ["Sc", 0.073, 0.6747, 0.8334], ["O", 0.8972, 0.0586, 0.7519], ["O", 0.5852, 0.3785, 0.7523], ["O", 0.4427, 0.7186, 0.621], ["N", 0.5825, 0.0896, 0.6843], ["Al", 0.1486, 0.3543, 0.4381], ["O", 0.6489, 0.8474, 0.7053], ["Al", 0.5312, 0.2933, 0.5302], ["O", 0.1694, 0.6044, 0.7861], ["Sc", 0.8554, 0.3389, 0.3481], ["Al", 0.5497, 0.1879, 0.4294], ["O", 0.2207, 0.9447, 0.3529], ["Al", 0.2641, 0.3033, 0.7713], ["Al", 0.8911, 0.7127, 0.7466], ["O", 0.7993, 0.1171, 0.4681], ["O", 0.889, 0.9579, 0.5388], ["O", 0.2176, 0.5732, 0.6879], ["Al", 0.6505, 0.984, 0.3114], ["Al", 0.1525, 0.7958, 0.3911], ["Al", 0.9664, 0.7488, 0.6344], ["O", 0.8318, 0.2699, 0.7743], ["O", 0.2444, 0.3375, 0.642], ["O", 0.2399, 0.7658, 0.2854], ["N", 0.5905, 0.5657, 0.6716], ["O", 0.8844, 0.539, 0.8373], ["N", 0.833, 0.5962, 0.6009], ["O", 0.8181, 0.8701, 0.4398], ["O", 0.9766, 0.7594, 0.3984], ["N", 0.9524, 0.0864, 0.6281], ["O", 0.312, 0.1355, 0.2897], ["Al", 0.713, 0.7502, 0.6729], ["O", 0.1412, 0.6177, 0.5581], ["Al", 0.5463, 0.2335, 0.6989], ["Sc", 0.2592, 0.1824, 0.4962], ["N", 0.8949, 0.806, 0.6883], ["Al", 0.9449, 0.2084, 0.7888], ["N", 0.9861, 0.7157, 0.2919], ["Al", 0.0801, 0.6258, 0.3035], ["O", 0.0214, 0.4522, 0.2951], ["O", 0.1228, 0.7605, 0.6534], ["N", 0.3785, 0.3604, 0.2217], ["Sc", 0.7313, 0.2251, 0.6224], ["O", 0.7045, 0.962, 0.3744], ["Al", 0.1308, 0.4025, 0.3279], ["Al", 0.2249, 0.5067, 0.7517], ["N", 0.1027, 0.0326, 0.4519], ["O", 0.4378, 0.1197, 0.7547], ["O", 0.0962, 0.6259, 0.3739], ["O", 0.7473, 0.7298, 0.3448], ["N", 0.7182, 0.6806, 0.7752], ["O", 0.9291, 0.4795, 0.4731], ["N", 0.3742, 0.4809, 0.7437], ["Al", 0.673, 0.0536, 0.4215], ["O", 0.7263, 0.8094, 0.6107], ["O", 0.1872, 0.1721, 0.7258], ["N", 0.1413, 0.2611, 0.3004], ["Sc", 0.7826, 0.2612, 0.5063], ["O", 0.3718, 0.9099, 0.6096], ["Sc", 0.7636, 0.4958, 0.4401], ["Al", 0.8007, 0.9822, 0.591], ["Sc", 0.529, 0.6305, 0.3361], ["Al", 0.0454, 0.0149, 0.5894], ["O", 0.3373, 0.8613, 0.7156], ["N", 0.2155, 0.5393, 0.4526], ["Sc", 0.1402, 0.8965, 0.2793], ["O", 0.6996, 0.2073, 0.3905], ["O", 0.1723, 0.1632, 0.5621], ["Al", 0.3682, 0.8597, 0.4564], ["Al", 0.3102, 0.29, 0.29], ["O", 0.4982, 0.6738, 0.4055], ["Al", 0.4418, 0.3661, 0.3954], ["Al", 0.5304, 0.7819, 0.5571], ["N", 0.6481, 0.3232, 0.4758], ["Sc", 0.9954, 0.0249, 0.6952], ["Al", 0.2665, 0.6031, 0.5188], ["Al", 0.6653, 0.4831, 0.6305], ["Sc", 0.7207, 0.9094, 0.7744], ["O", 0.5914, 0.9876, 0.7887], ["Al", 0.983, 0.0994, 0.2931], ["O", 0.2927, 0.5512, 0.34], ["Al", 0.8177, 0.8948, 0.3742], ["Sc", 0.3793, 0.5276, 0.6574], ["N", 0.5053, 0.0157, 0.3152], ["O", 0.5293, 0.7962, 0.3031], ["Sc", 0.253, 0.7022, 0.6192], ["O", 0.0839, 0.2587, 0.4934], ["O", 0.1195, 0.3337, 0.7802], ["N", 0.3981, 0.7874, 0.5154], ["O", 0.0578, 0.7832, 0.7753], ["Sc", 0.1752, 0.1012, 0.3832], ["Sc", 0.4792, 0.0099, 0.5436], ["O", 0.68, 0.351, 0.6592], ["H", 0.3741, 0.4441, 0.2118], ["H", 0.3213, 0.2882, 0.1953], ["H", 0.4755, 0.3821, 0.2157], ["H", 0.9453, 0.9236, 0.2334], ["H", 0.2046, 0.9119, 0.8813], ["H", 0.7132, 0.6561, 0.813], ["H", 0.2958, 0.8414, 0.8883], ["H", 0.8494, 0.086, 0.8775]]}, "definitions": "The barrier for holes is the channel's valence edge less the insulator's, and that for electrons is the insulator's conduction edge less the channel's. By our own rule, the glass's valence edge passes over one filled level for every 20 anions, which in oxides usually puts it 0.2 to 0.7 eV under the highest, and with nitrogen can put it further. Its conduction edge passes over up to as many empty levels that are spread over fewer than ten atoms.", "run_times": ["r²SCAN and HSE06 on the channel in our DFT code, 2 runs (3 to 12 atoms): 24 to 45 s each on 16 vCPUs (AMD EPYC, Intel Xeon).", "melt, quench and vibrations of the glass with PET-MAD, 6 runs (120 atoms): 2,406 to 2,623 s each on 4 vCPUs (AMD EPYC).", "r²SCAN relaxation of the glass in our DFT code, 6 runs (120 atoms): 150 to 354 s each on 16 vCPUs (AMD EPYC).", "levels of the glass in our DFT code, once with HSE06 and twice with dielectric-dependent PBE0, 6 runs (120 atoms): 215 to 368 s each on 16 vCPUs (AMD EPYC, Intel Xeon).", "melt and quench of the film with PET-MAD, 16 runs (150 atoms): 1,250 to 2,654 s each on 4 vCPUs (AMD EPYC, Intel Xeon).", "relaxation of the sheet on the film with PET-MAD and D3, 16 runs (186 atoms): 527 to 788 s each on 4 vCPUs (AMD EPYC).", "r²SCAN+rVV10 relaxation of the stack in our DFT code, 16 runs (186 atoms): 102 to 157 s each on 16 vCPUs (AMD EPYC)."]}